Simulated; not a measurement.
{"formula": "Ag5Al2F12", "space_group": "C2/m", "property": "magnetic ground state among collinear orders", "method": {"name": "r²SCAN", "program": "dft", "known_error": "On insulators without a U in our tests, it told rightly whether a magnet has a net moment or is an antiferromagnet in 124 of 135, missed measured ordered moments by 0.4 μB on average, and gave an order to 9 of 22 that really have none. Its competing phases and elements may have used one too. Put on one zero, their energies agreed within 0.13 meV per atom in nine of ten, but about one magnetic run in fifty ended in another state."}, "notes": ["The moments are spins alone, and a site's is that within a sphere whose radius is about 0.4 of its atom's shortest bond.", "A label such as Ag1 counts that element's sites, in the structure's order."], "caution": "Some of these results are doubtful; see the notes after them.", "structure": {"cell": {"a": 12.881, "b": 5.748, "c": 7.482, "beta": 108.1}, "sites": [["Ag", "2a", 0, 0, 0], ["Ag", "4i", 0.2907, 0, 0.1135], ["Ag", "4i", 0.2994, 0, 0.6808], ["Al", "4h", 0, 0.2493, 0.5], ["F", "4i", 0.0054, 0, 0.66], ["F", "4i", 0.495, 0, 0.3368], ["F", "8j", 0.132, 0.2405, 0.0616], ["F", "8j", 0.1426, 0.2568, 0.5642]], "relaxed_in": "r²SCAN", "starting_structure": "a calculated one from the Alexandria database"}, "values": {"magnetic_order": "antiferromagnetic", "kind_of_order_is_decided_in_this_method": true, "net_moment_μB_per_formula_unit": 0.0, "site_moments_μB": {"Ag1": [0.46, -0.46], "F3": [0.08, -0.08]}, "list_of_orders": [{"order": "the ground state's order (spins opposed in all of the Ag1–Ag1 pairs at 5.75 Å, half at 7.05 Å and all at 7.48 Å)", "energy_meV_per_magnetic_atom": -12.2}, {"order": "spins opposed in all of the Ag1–Ag1 pairs at 5.75 Å, half at 7.05 Å and none at 7.48 Å", "energy_meV_per_magnetic_atom": -12.1}, {"order": "spins opposed in none of the Ag1–Ag1 pairs at 5.75 Å, none at 7.05 Å and all at 7.48 Å", "energy_meV_per_magnetic_atom": -0.1}, {"order": "parallel spins", "energy_meV_per_magnetic_atom": 0}]}, "ground_state": {"method": "r²SCAN", "program": "dft", "energy_above_hull_meV_per_atom": 66}, "notes_on_the_results": {"notes": ["By their coarse meshes of k-points, the list's energies can be several meV off.", "Spins are opposed in all of the Ag1–Ag1 pairs at 5.75 Å and in half at 7.05 Å. The spins form alternating (1 1 −1) layers, 4.5 Å apart.", "This is the lowest state found from seven collinear starts. The list's distances and energies, per magnetic atom, are from rougher runs with fewer k-points, on the structure relaxed from parallel spins. With the full k-points, and relaxed only where that promised a gain, this state lies 12.1 meV per magnetic atom below parallel spins. Relaxing this order promised next to no gain, so its structure is the one to which the parallel start relaxed. The list leaves out further states, from 0.0 up. The atoms that count as magnetic here are 1/5 of the Ag.", "Without a U, the gap in r²SCAN of a compound with moments on an open d shell can be several times too narrow."]}}